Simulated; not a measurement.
{"formula": "LiBe2AsH2", "space_group": "P2_1/m", "property": "spin–orbit splittings at the band edges", "method": {"name": "r²SCAN with spin–orbit coupling", "program": "dft", "known_error": "In our tests on 11 semiconductors with no atom heavier than tellurium, r²SCAN's split-off energies were typically 5% under the measured ones (in Carrier and Wei, arXiv:cond-mat/0403409), while its gaps are usually too narrow, and its spin splittings have had only one test against measurement (Sakano et al., arXiv:1205.3005)."}, "notes": ["The bands, and so the gap, were made self-consistent with spin–orbit coupling, with no atom moved.", "The crystal has an inversion, which with time reversal keeps every level twofold, so no band's spins are split.", "Coordinates of k are in the reciprocal axes of the conventional cell.", "The remaining notes are on the crystal's structure and ground state.", "The gap in r²SCAN is typically 20 to 30% too narrow, by our tests."], "structure": {"cell": {"a": 5.961, "b": 4.32, "c": 6.445, "beta": 115.27}, "sites": [["Li", "2e", 0.0067, 0.25, 0.314], ["Be", "4f", 0.353, 0.0003, 0.0912], ["As", "2e", 0.2792, 0.25, 0.7583], ["H", "2e", 0.3241, 0.25, 0.2378], ["H", "2e", 0.8303, 0.25, 0.9452]], "relaxed_in": "r²SCAN", "starting_structure": "a calculated one from the Alexandria database"}, "values": {"r²SCAN_gap_without_the_coupling_eV": 3.16, "r²SCAN_gap_with_the_coupling_eV": 3.13, "valence_top_at": "zone-boundary point k = (0.5, 0, −0.5)", "conduction_bottom_at": "near k = (0.23, 0.35, 0.08)", "valence_spin_splitting_meV": 0, "valence_spin_splitting_coefficient_α_eV_Å": 0, "conduction_spin_splitting_meV": 0, "conduction_spin_splitting_coefficient_α_eV_Å": 0}, "ground_state": {"method": "r²SCAN", "program": "dft", "energy_above_hull_meV_per_atom": 2, "magnetic_order": "none"}, "notes_on_the_results": {"notes": ["Without the coupling, the valence edge at the zone-boundary point k = (0.5, 0, −0.5) has three levels within 325 meV. With it, the second pair of levels there lies 210 meV lower than the first, and the third 414 meV lower. The closest fit to one threefold level has a split-off energy of 216 meV. That doesn't count as a value, since levels so far apart may be unrelated, and fit by chance.", "Without the coupling, the conduction edge isn't a threefold level that lies clear of the other bands, so it gets no split-off energy."]}, "run_times": {"this_property": ["r²SCAN+SOC single point with band energies (12 atoms, 72 k-points, with a search for the band edges over many further k-points): 4 s on 16 vCPUs (AMD EPYC)."]}}